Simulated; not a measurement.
{"formula": "KV4O8", "space_group": "C2/m", "property": "refractive index and optical absorption", "method": {"name": "r²SCAN+U by independent particles, moved to HSE06's gap, without excitons, local fields, phonons or spin–orbit coupling", "program": "dft", "known_error": "We have no test on magnets, and in our tests on 54 other crystals with direct gaps over 1.2 eV, it missed the refractive index measured below the gap by 3% on average."}, "notes": ["HSE06 can hold up moments and open a false gap in a compound that is really a metal, as many with one d electron or a mixed valence are.", "The onsets share the error of HSE06's gap. In our tests on seven magnetic oxides of Ti or V, HSE06's gap was 0.9 to 2.2 eV wider than the measured one.", "Coordinates of k are in the reciprocal axes of the conventional cell.", "The remaining notes are on the crystal's structure and ground state.", "In our tests on oxides, the gap in r²SCAN with a U missed measured ones by 0.5 eV on average, and was about as often too wide as too narrow.", "r²SCAN+U can choose the wrong magnetic order, or give one to a crystal that really has none.", "With a U, an order of the d orbitals can distort a crystal far more than it really does."], "caution": "Some of these results are doubtful; see the notes after them.", "values": {"refractive_index_at_long_wavelengths": 2.57, "electronic_permittivity": 6.59, "refractive_index_at_589_nm": 2.49, "refractive_index_at_589_nm_by_polarisation": {"along b": 2.23, "at 19° from a": 2.29, "at 20° from c": 2.92}, "birefringence_at_long_wavelengths": 0.274, "birefringence_at_589_nm": 0.685, "abbe_number": null, "onset_of_direct_absorption_at_1_per_μm_eV": 1.57, "onset_above_band_gap_eV": 0.24, "onset_of_direct_absorption_at_10_per_μm_eV": 1.71, "direct_absorption_at_589_nm_per_μm": 19, "efficiency_of_an_ideal_solar_cell_0.5_μm_thick_by_direct_absorption_percent": 25.3}, "structure": {"cell": {"a": 13.9, "b": 3.031, "c": 13.841, "beta": 91.01}, "sites": [["K", "2a", 0, 0, 0], ["K", "2d", 0, 0.5, 0.5], ["V", "4i", 0.0867, 0, 0.2485], ["V", "4i", 0.2545, 0, 0.908], ["V", "4i", 0.2559, 0, 0.5919], ["V", "4i", 0.4055, 0, 0.2539], ["O", "4i", 0.0297, 0, 0.6777], ["O", "4i", 0.1571, 0, 0.814], ["O", "4i", 0.1773, 0, 0.1423], ["O", "4i", 0.1784, 0, 0.4774], ["O", "4i", 0.3134, 0, 0.3526], ["O", "4i", 0.3194, 0, 0.0251], ["O", "4i", 0.3509, 0, 0.6851], ["O", "4i", 0.4875, 0, 0.8211]], "relaxed_in": "r²SCAN+U (U = 1 eV on V)", "starting_structure": "a calculated one from the Materials Project"}, "ground_state": {"method": "r²SCAN+U", "program": "dft", "energy_above_hull_meV_per_atom": 2, "magnetic_order": "ferromagnetic"}, "notes_on_the_results": {"notes": ["Every transition is moved up by 1.04 eV, which makes the least direct gap 1.51 eV, as in HSE06. The band gap in HSE06 is 1.33 eV, and without phonons nothing is absorbed between the two.", "The transition across r²SCAN+U's least direct gap, at a point near k = (1, 0.33, −0.5), is forbidden or nearly so: its Kane energy 2|p|²/m is under 0.01 eV. No transition at that point up to 3.0 eV higher has a mean Kane energy of 1 eV.", "The polarisations' onsets lie close together: their spread, from where one reaches 1 per μm to where all do, is 0.02 eV.", "Up to 9 eV, the mean ε₂, smoothed, has peaks of 5.6 at 1.9 eV, 5.8 at 5.2 eV and 6.4 at 8.1 eV.", "Light of 589 nm lies above the direct gap, so the index there is the real part of a complex one, which we haven't tested and which can change fast with the wavelength. The mean index doesn't rise from 656 nm to 486, where it is 2.78 and 2.35, so it has no Abbe number.", "Sunlight (AM1.5G) offers 35.2 mA/cm² above the band gap of 1.33 eV, of which a film 500 nm thick on a mirror, with no reflection at its front, absorbs 26.8 by direct transitions. With only the radiative loss of a perfect absorber with that gap, a film's efficiency would be 25.3%. That is as uncertain as the absorption near the edge.", "The shift exceeds the gap that it corrects, so the strength of the absorption near the edge is uncertain. Where that absorption is strong, the index is uncertain too, even at long wavelengths. In a magnet one shift for all transitions is crude, and those within an ion's own shell, which colour many such crystals, are missing.", "The remaining notes are on the crystal's structure and ground state.", "The crystal's relaxation began in space group I4/m with 13 atoms in the primitive cell, and didn't keep that symmetry."]}, "run_times": {"this_property": ["HSE06 single point with band energies (26 atoms, 40 k-points, bands at 6 k-points, spin-polarised): 2.5 min on 16 vCPUs (AMD EPYC).", "r²SCAN+U single point with independent-particle optics, 2 runs (26 atoms, 144 k-points, spin-polarised): 75 s (1 k-point for the optics, 70 empty bands) and 27 min (108 empty bands) on 16 vCPUs (AMD EPYC).", "Together these used 8.3 vCPU-hours."]}}